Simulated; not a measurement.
{"formula": "BaAlF5", "space_group": "P2_1", "property": "piezoelectric response", "method": {"name": "r²SCAN, from the Berry phases and stresses of strained cells, the Born charges and the vibrations at Γ, at 0 K", "program": "dft", "known_error": "In our tests of r²SCAN on three crystals like wurtzite, d₃₃ was 2 to 20% from the measured one, and a soft crystal's coefficients, or those whose electrons' and atoms' parts largely cancel, can be much further off."}, "notes": ["The coefficients are the independent ones of one domain, in Voigt's notation, with x along a and y in the plane of a and b. e is for a held strain, and d for a free crystal. Both change sign in the inverted crystal.", "The remaining notes are on the crystal's structure and ground state.", "A real form can lie above another if it is made at high pressure or temperature. DFT can also misrank two forms, as r²SCAN puts rutile above anatase, and hcp Co above bcc.", "The gap of a halide in r²SCAN is typically 25 to 35% too narrow, by our tests."], "structure": {"cell": {"a": 5.257, "b": 9.672, "c": 7.383, "beta": 91.17}, "sites": [["Ba", "2a", 0.0147, 0, 0.387], ["Ba", "2a", 0.4856, 0.3459, 0.1401], ["Al", "2a", 0.017, 0.6308, 0.0758], ["Al", "2a", 0.4745, 0.2356, 0.6311], ["F", "2a", 0.0128, 0.7593, 0.9019], ["F", "2a", 0.0475, 0.5141, 0.2585], ["F", "2a", 0.2, 0.2453, 0.7953], ["F", "2a", 0.2306, 0.5331, 0.9424], ["F", "2a", 0.2496, 0.0497, 0.0307], ["F", "2a", 0.2475, 0.252, 0.448], ["F", "2a", 0.2735, 0.7369, 0.5279], ["F", "2a", 0.2949, 0.7296, 0.1749], ["F", "2a", 0.4407, 0.0555, 0.6376], ["F", "2a", 0.4882, 0.4171, 0.6588]], "relaxed_in": "r²SCAN", "starting_structure": "a measured one from the Crystallography Open Database"}, "values": {"largest_longitudinal_e_C_per_m2": 0.69, "largest_longitudinal_d_pC_per_N": 17.2, "largest_shear_d_pC_per_N": 24.9, "size_of_hydrostatic_d_pC_per_N": 8.8, "largest_longitudinal_g_mV_m_per_N": 167, "largest_thickness_coupling_k2_percent": 7.6, "largest_shear_thickness_coupling_k2_percent": 11.6, "largest_clamped_film_e31f_C_per_m2": 0.81, "largest_harvesting_figure_GPa": 6.9, "e_C_per_m2": {"e14": 0.1, "e16": -0.45, "e21": -0.15, "e22": 0.69, "e23": 0.27, "e25": 0.09, "e34": -0.11, "e36": 0.22}, "d_pC_per_N": {"d14": 5.8, "d16": -19.7, "d21": -7.8, "d22": 17.2, "d23": -0.5, "d25": 4.4, "d34": -4.9, "d36": 9.9}, "elastic_constants_GPa": {"C11": 122, "C12": 48.6, "C13": 49.9, "C22": 63.7, "C23": 41.2, "C33": 112, "C44": 30.1, "C55": 26.7, "C66": 24.0, "C15": 0.3, "C25": -1.2, "C35": 1.3, "C46": 3.8}}, "ground_state": {"method": "r²SCAN", "program": "dft", "energy_above_hull_meV_per_atom": 9, "magnetic_order": "none"}, "notes_on_the_results": {"notes": ["The longitudinal e is largest in size along b, at +0.69 C/m². Of that, −0.08 comes from the electrons with the atoms held, and +0.77 from the atoms' shifts, to which the vibration at 104 cm⁻¹ (57% F and 39% Ba, by kinetic energy) gives +0.39.", "A plate's most nearly longitudinal thickness vibration has a coupling k² of up to 7.6%, with the plate's normal along b. Along it, the static permittivity with the cell held is 10.1, and the stiffness against stretching is 64 GPa. A shear thickness vibration's k² is up to 11.6%, with the normal along (x, y, z) = (−0.45, 0.89, 0.11). Its motion is along (x, y, z) = (0.72, 0.61, −0.32), with an e of 0.48 C/m² in size and a stiffness at zero field of 19.2 GPa. The static permittivity along that normal is 10.3.", "In a film that its substrate holds in the plane, the transverse coefficient e₃₁,f, which is the charge on its faces for a stretch in the plane, is up to 0.81 C/m² in size, with the film's normal along (x, y, z) = (−0.73, 0.60, 0.32). With that normal, e₃₁,f is +0.81 C/m² for a stretch along (x, y, z) = (0.57, 0.80, −0.19), against +0.30 for one across that. Of the +0.81, −0.05 comes from the electrons with the atoms held, and +0.86 from the atoms' shifts. The harvesting figure e₃₁,f²/ε is up to 6.9 GPa, with the normal along (x, y, z) = (−0.73, 0.60, 0.34), where the film's relative permittivity is 10.6.", "In size, the largest longitudinal d is 17.2 pC/N, along b. The largest voltage coefficient g of a plate with electrodes on its faces, which is d over the free crystal's permittivity, both along its normal, is 167 mV m/N, along b. The largest shear coefficient of any cut is 24.9 pC/N in size, with the field along (x, y, z) = (−0.47, 0.86, 0.18), and the shear in a plane that contains the field. The hydrostatic coefficient, which is the polarisation that an equal pressure on all sides gives, is 8.8 pC/N in size. For a field along the polar axis, in whichever sense gives the larger result, the least of the three principal strain coefficients is −8.4 pC/N.", "The remaining notes are on the crystal's structure and ground state.", "The crystal lies 9 meV per atom above another structure of this formula, a measured one (COD 1000129) in space group P2_12_12_1."]}, "run_times": {"this_property": ["r²SCAN DFPT Γ-point phonons, permittivity and Born charges with their ground state (28 atoms, 24 k-points, further k-points of its own for the field's response): 80 s on 16 vCPUs (AMD EPYC).", "r²SCAN single point with Berry-phase polarisation, 9 runs (28 atoms, 60 k-points): 12 to 19 s each on 16 vCPUs (AMD EPYC), summing to 2.2 min.", "Together these used 56 vCPU-minutes."]}}